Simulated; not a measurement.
{"material": "amorphous Fe₈₅B₁₅", "nominal_atomic_percent": {"B": 15.0, "Fe": 85.0}, "how_its_cells_were_made": "The learned potential PET-OMat-S 1.0 cooled 4 melts of about 100 atoms (starting temperature 2400 to 2600 K) at 66 to 71 K/ps, with its pressure corrected to DFT's, to 45% of their starting temperature, and then to 300 K in a few ps. VASP, in r²SCAN at one k-point, with collinear spin from a ferromagnetic start, then relaxed each glass's atoms and volume at 0 K. So fast a quench leaves more disorder than a real glass has, and the composition may really crystallise or unmix.", "cell": "Number 1 of 4. One cell's values scatter about the glass's.", "atoms_in_the_cell": {"B": 16, "Fe": 88}, "structure": {"method": "A learned potential's quench, relaxed in r²SCAN by VASP.", "cubic_cell_side_angstrom": 10.456, "positions_angstrom": {"B": [[6.33, 9.22, 4.29], [7.0, 3.86, 5.62], [3.67, 2.86, 7.85], [0.99, 5.47, 6.52], [5.03, 0.79, 10.02], [2.27, 6.63, 10.31], [1.75, 3.29, 0.97], [6.37, 1.0, 6.64], [6.79, 8.66, 8.7], [7.36, 3.01, 8.7], [8.71, 10.19, 0.8], [9.74, 4.77, 4.04], [2.56, 0.53, 5.55], [6.9, 1.8, 3.19], [7.12, 6.16, 3.02], [4.37, 6.6, 4.47]], "Fe": [[1.24, 1.18, 1.51], [9.69, 8.29, 7.22], [1.97, 5.87, 8.34], [9.48, 1.11, 5.02], [6.29, 1.63, 1.14], [7.74, 4.85, 7.31], [4.58, 0.99, 7.69], [1.22, 2.14, 5.36], [6.28, 4.32, 3.49], [0.21, 9.84, 0.31], [5.52, 0.23, 3.04], [4.21, 10.02, 1.13], [1.02, 2.17, 9.64], [9.3, 5.6, 0.32], [5.53, 5.32, 5.87], [9.93, 9.44, 2.48], [5.27, 4.04, 1.13], [8.21, 2.92, 4.28], [2.84, 5.08, 1.51], [8.67, 8.04, 0.86], [2.97, 3.69, 9.69], [2.9, 0.58, 9.61], [2.2, 1.38, 7.46], [7.05, 5.87, 1.05], [9.44, 3.68, 8.84], [0.58, 5.05, 2.38], [0.65, 10.09, 6.08], [2.27, 2.89, 2.99], [0.51, 8.11, 4.12], [2.23, 8.83, 10.06], [9.85, 3.85, 6.03], [7.73, 10.07, 2.68], [0.2, 7.55, 9.46], [3.5, 2.83, 5.72], [2.09, 9.18, 2.29], [6.76, 0.86, 8.72], [3.52, 7.48, 8.66], [8.65, 9.35, 9.27], [8.02, 2.33, 6.83], [2.57, 9.01, 4.88], [9.03, 1.34, 9.66], [8.49, 4.4, 2.38], [8.06, 6.95, 9.09], [7.62, 7.22, 6.64], [10.4, 2.86, 3.39], [3.59, 2.05, 0.93], [8.8, 1.57, 1.95], [7.67, 3.36, 0.27], [2.96, 9.57, 7.33], [7.97, 5.48, 4.81], [8.59, 8.86, 4.84], [10.29, 1.76, 7.41], [2.49, 6.77, 3.41], [5.76, 2.33, 5.03], [7.23, 0.48, 4.9], [1.4, 4.52, 4.68], [4.39, 8.54, 3.48], [4.68, 10.43, 5.4], [4.41, 7.85, 6.21], [4.34, 5.69, 10.1], [6.55, 4.93, 9.32], [8.58, 10.45, 7.08], [5.72, 6.85, 7.99], [2.96, 5.9, 5.88], [10.07, 3.22, 0.87], [0.59, 10.04, 8.47], [5.0, 6.18, 2.45], [3.63, 7.62, 1.12], [4.86, 9.38, 9.04], [5.8, 3.15, 7.26], [10.0, 6.42, 5.44], [1.0, 4.9, 10.2], [0.92, 0.36, 3.78], [9.13, 6.82, 2.93], [6.35, 7.23, 4.58], [4.13, 4.85, 7.77], [3.87, 4.53, 4.0], [4.7, 2.5, 2.98], [1.56, 3.7, 7.47], [0.84, 7.26, 1.39], [3.21, 0.64, 3.49], [6.66, 9.86, 0.31], [6.34, 9.32, 6.71], [5.18, 2.79, 9.48], [5.88, 7.57, 10.37], [1.48, 7.64, 6.74], [6.45, 8.15, 2.27], [9.96, 5.84, 7.89]]}}, "density": {"method": "The volume that VASP's r²SCAN gave after the learned potential's quench.", "known_error": "Against 31 measured amorphous metals it was 3% high on average, and its root-mean-square error in a change was 9%.", "g_per_cm3": 7.39}}